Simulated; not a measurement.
{"formula": "Li4CoGeO6", "space_group": "C2", "property": "magnetic ordering temperature, exchange couplings and magnons", "method": {"name": "r²SCAN+U (U = 2.3 eV on Co) fit to collinear orders' energies, with a classical Monte Carlo", "program": "The DFT code and UppASD 6.0.2", "known_error": "On oxides and fluorides with a U it was mostly too low, and came within a quarter of the measured ordering temperature for 7 of 9 in our first test but only 1 of 11 in a second, where it gave 0.1 to 2 times the measured one, and it was far too high for a ferromagnetic iodide."}, "notes": ["These values belong to the calculated collinear order, which may well not be the real one, and another order would have others.", "The couplings are from the energies of collinear orders, with the relaxed crystal held. 10 runs were made, in cells of up to 24 atoms. The k-meshes have 48 to 50 points.", "They are fitted to E = −Σ J e·e over pairs of unit vectors, so a positive J favours parallel spins. There are 5 couplings, out to 6.4 Å, which take in those of longer bonds. They have as many terms as there are energies, so nothing tests the fit.", "The Curie–Weiss temperature is much rougher than an ordering temperature, and can have the wrong sign where couplings compete.", "A coupling's neighbours are the number of such pairs that an atom of its first site has, on average.", "With the same couplings, quantum spins S would have mean-field and Curie–Weiss temperatures (S + 1)/S times as large as these classical ones.", "With a U the couplings and magnons may still be too strong. Classical spins order too low, which can hide that in the temperature.", "The remaining notes are on the crystal's structure and ground state.", "In our tests on oxides, the gap in r²SCAN with a U missed measured ones by 0.5 eV on average, and was about as often too wide as too narrow.", "r²SCAN+U can choose the wrong magnetic order, or give one to a crystal that really has none."], "caution": "The crystal's structure or ground state is in some doubt; see the notes after the results.", "values": {"curie_temperature_K": null, "mean_field_temperature_K": 7.8, "curie_weiss_temperature_K": 7.8, "model_keeps_the_order": true, "magnon_bandwidth_meV": 7.5, "spin_wave_stiffness_meV_Å2": 5.9, "exchange_stiffness_pJ_per_m": 0.02, "mean_spins_with_what_they_induce_μB": {"Co": 1.0}, "chief_couplings": [{"pair": "Co–Co", "distance_Å": 4.89, "neighbours": 4, "J_meV": 0.17}, {"pair": "Co–Co", "distance_Å": 4.92, "neighbours": 2, "J_meV": 0.64}, {"pair": "Co–Co", "distance_Å": 5.01, "neighbours": 2, "J_meV": 0.13}, {"pair": "Co–Co", "distance_Å": 5.73, "neighbours": 2, "J_meV": -0.09}, {"pair": "Co–Co", "distance_Å": 6.39, "neighbours": 4, "J_meV": -0.01}]}, "structure": {"cell": {"a": 4.921, "b": 8.458, "c": 5.01, "beta": 109.5}, "sites": [["Li", "2a", 0, 0, 0], ["Li", "2a", 0, 0.3214, 0], ["Li", "2a", 0, 0.6401, 0], ["Li", "2b", 0, 0.1549, 0.5], ["Co", "2b", 0, 0.4867, 0.5], ["Ge", "2b", 0, 0.8245, 0.5], ["O", "4c", 0.2137, 0.6565, 0.7241], ["O", "4c", 0.2494, 0.8392, 0.2788], ["O", "4c", 0.2469, 0.4767, 0.2756]], "relaxed_in": "r²SCAN+U (U = 2.3 eV on Co)", "starting_structure": "a calculated one from the Open Quantum Materials Database"}, "ground_state": {"method": "r²SCAN+U", "program": "dft", "energy_above_hull_meV_per_atom": 0, "magnetic_order": "ferromagnetic", "kind_of_order_is_decided_in_this_method": false}, "notes_on_the_results": {"notes": ["All of one atom's couplings add up to: Co +2.03 meV.", "In the model this order is stable against every small turn, so no spiral, canting or other order lies lower.", "In a classical Monte Carlo (UppASD) it orders at 4.3 K, against 7.8 K in mean field. In one direction the order has next to no stiffness, so the Monte Carlo's figure depends much on the shape of the sample that was simulated, and isn't given as a value.", "The magnons are from linear spin-wave theory without anisotropy. Their stiffness is the geometric mean of three principal values that run from 0.52 to 35 meV Å².", "The remaining notes are on the crystal's structure and ground state.", "The magnetic order is undecided, since the lowest states are too close to rank with confidence.", "The gap depends on the order: in r²SCAN+U and on the same k-points, another state, with opposed spins and no net moment, has a gap that is 0.11 eV wider."]}, "run_times": {"this_property": ["r²SCAN+U single point, 6 runs (24 atoms, spin-polarised): from 33 s to 49 s (both of those: 48 k-points) on 4 vCPUs (Intel Xeon), summing to 3.7 min.", "r²SCAN+U single point, 4 runs (24 atoms, 48 k-points, spin-polarised): 13 to 26 s each on 16 vCPUs (Intel Xeon), summing to 81 s.", "UppASD, classical Heisenberg Monte Carlo temperature scan with the model's ground state and spin waves (1 spin and 7 couplings per cell, supercells of some thousands of spins): 13 s on 16 vCPUs (Intel Xeon).", "Together these used 40 vCPU-minutes."]}}